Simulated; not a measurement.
{"formula": "RhPd2Sn2", "space_group": "Cmc2_1", "property": "relaxed structure and formation energy", "method": {"name": "r²SCAN", "program": "dft", "known_error": "On alloys and other crystals with few anions or none in our tests, it missed measured formation enthalpies by 0.05 eV per atom and volumes by 1.5% on average. Its competing phases and elements may have used any of our builds. Put on one zero, their energies agreed within 0.13 meV per atom in nine of ten, but about one magnetic run in fifty ended in another state."}, "notes": ["A learned potential took the relaxation's first steps, and DFT finished it. No distortion of lower symmetry was looked for, except any that an order of spins or orbitals brings, so the crystal may be unstable against one.", "The values with spin–orbit coupling rest on a further run, with no atom moved. All the others leave it out.", "The hull is built from a list of measured and predicted phases of these elements, in the same method. Most of those were relaxed by a learned potential and then loosely by DFT, which in a few left the potential's cell as it was.", "In our tests the cohesive energies of 22 transition metals missed by 0.4 eV per atom on average, and a compound carries its elements' errors in proportion.", "The states at the Fermi level are averaged over about 0.1 eV.", "A label such as Pd1 counts that element's sites, in the structure's order.", "The formation energy is relative to fcc Rh, fcc Pd (ferromagnetic in r²SCAN, unlike the real metal; the moments lower that metal by about 10 meV per Pd atom) and grey Sn.", "Our list of phases has no other structure of this formula, so none was compared.", "r²SCAN puts grey tin, the reference for Sn, about 0.1 eV per atom too far below white tin, the metal (against the real difference in Mehl et al., arXiv:2010.07168). So a metal's formation energy can be about 0.1 eV too high for each Sn atom, as our fit to measured intermetallics also finds, with a wide scatter. That changes its energy above the hull only where elemental Sn is a competing phase."], "structure": {"cell": {"a": 4.327, "b": 14.38, "c": 5.531}, "sites": [["Rh", "4a", 0, 0.1278, 0], ["Pd", "4a", 0, 0.3275, 0.1674], ["Pd", "4a", 0, 0.4755, 0.7592], ["Sn", "4a", 0, 0.0631, 0.5318], ["Sn", "4a", 0, 0.2897, 0.6829]], "relaxed_in": "r²SCAN", "before_relaxation": {"source": "a calculated one from the Alexandria database", "space_group": "Cmc2_1", "cell": {"a": 4.384, "b": 14.498, "c": 5.544}, "sites": [["Rh", "4a", 0, 0.1277, 0], ["Pd", "4a", 0, 0.3271, 0.1683], ["Pd", "4a", 0, 0.4762, 0.7542], ["Sn", "4a", 0, 0.0639, 0.5259], ["Sn", "4a", 0, 0.2894, 0.6811]]}}, "values": {"formation_energy_eV_per_atom": -0.467, "energy_above_hull_meV_per_atom": 45, "cohesive_energy_eV_per_atom": 4.5, "band_gap_eV": 0.0, "states_at_fermi_level_per_eV_per_atom": 0.42, "unenhanced_sommerfeld_coefficient_mJ_per_K2_per_mol_of_atoms": 1.0, "density_g_per_cm3": 10.68, "volume_Å3_per_atom": 17.21, "magnetic_order": "none", "formation_energy_with_spin_orbit_eV_per_atom": -0.461, "band_gap_with_spin_orbit_eV": 0.0, "states_at_fermi_level_with_spin_orbit_per_eV_per_atom": 0.43, "dimensions_of_bonding": 3, "is_polar": true, "nearest_neighbours_Å": {"Rh–Sn": 2.67, "Pd–Sn": 2.7}, "neighbours": {"Rh": "6 Sn at 2.67 to 3.08 Å and 5 Pd (2 at 2.91, 2 at 2.99 and 1 at 3.02 Å)", "Pd1": "6 Sn at 2.73 to 2.90 Å, 2 Pd at 2.88 and 3.10 Å and 3 Rh (2 at 2.91 and 1 at 3.02 Å)", "Pd2": "5 Sn (3 at 2.70 and 2 at 2.80 Å), 4 Pd (2 at 2.85, 1 at 2.88 and 1 at 3.10 Å) and 2 Rh at 2.99 Å", "Sn1": "6 Pd (2 at 2.70, 2 at 2.78 and 2 at 2.80 Å), 3 Rh (2 at 2.75 and 1 at 3.08 Å) and 3 Sn (2 at 3.31 and 1 at 3.36 Å)", "Sn2": "3 Rh (2 at 2.67 and 1 at 2.92 Å), 5 Pd at 2.70 to 2.90 Å and 1 Sn at 3.36 Å"}, "lowest_mixture_of_other_formulas": [{"formula": "Pd2Sn", "space_group": "Pnma", "share_of_atoms": 0.6, "formation_energy_eV_per_atom": -0.528, "structure_is_from": "the Materials Project"}, {"formula": "RhSn", "space_group": "Pnma", "share_of_atoms": 0.4, "formation_energy_eV_per_atom": -0.488, "structure_is_by_analogy": true}], "energy_above_that_mixture_meV_per_atom": 45}, "notes_on_the_results": {"notes": ["The RhSn in the mixture lies 27 meV per atom below a measured form, which is in space group P2_13 (COD 1538742).", "No lower state came from starting with parallel or opposed spins."]}, "run_times": {"relaxation_and_ground_state": ["The learned potential PET-MAD, first guess at the structure, which DFT may not use (10 atoms): 12 s on 4 vCPUs (AMD EPYC).", "r²SCAN single point, 7 runs (10 atoms): from 15 s (48 k-points, spin-polarised) to 45 s (560 k-points) on 4 vCPUs (AMD EPYC), summing to 2.9 min.", "r²SCAN single point, 5 runs (spin-polarised, light settings): from 13 s (10 atoms, 200 k-points) to 29 s (20 atoms, 96 k-points) on 16 vCPUs (AMD EPYC), summing to 1.9 min.", "r²SCAN relaxation, 2 runs (10 atoms, 5 steps): 15 s (216 k-points) and 24 s (560 k-points) on 16 vCPUs (AMD EPYC).", "r²SCAN single point with band energies (10 atoms, 270 k-points, bands at 238 k-points): 23 s on 16 vCPUs (AMD EPYC).", "r²SCAN single point with density of states (10 atoms, 144 k-points, 1,152-point k-mesh for the density of states): 18 s on 16 vCPUs (AMD EPYC).", "r²SCAN+SOC single point with density of states (10 atoms, 144 k-points, 1,152-point k-mesh for the density of states): 50 s on 16 vCPUs (AMD EPYC).", "Together these used 78 vCPU-minutes."]}}